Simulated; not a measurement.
{"formula": "Ti2NbPtN", "space_group": "P4/mmm", "property": "relaxed structure and formation energy", "method": {"name": "r²SCAN", "program": "dft", "known_error": "On compounds other than oxides and halides in our tests, it missed measured formation enthalpies by 0.06 eV per atom and volumes by 1.6% on average. Its competing phases and elements may have used any of our builds. Put on one zero, their energies agreed within 0.13 meV per atom in nine of ten, but about one magnetic run in fifty ended in another state."}, "notes": ["A learned potential took the relaxation's first steps, and DFT finished it. No distortion of lower symmetry was looked for, except any that an order of spins or orbitals brings, so the crystal may be unstable against one.", "The values with spin–orbit coupling rest on a further run, with no atom moved and the spins started along c. All the others leave it out.", "The hull is built from a list of measured and predicted phases of these elements, in the same method. Most of those were relaxed by a learned potential and then loosely by DFT, which in a few left the potential's cell as it was.", "In our tests the cohesive energies of 22 transition metals missed by 0.4 eV per atom on average, and a compound carries its elements' errors in proportion.", "The states at the Fermi level are averaged over about 0.1 eV.", "The formation energy is relative to ω-Ti (lower in r²SCAN than its usual form), bcc Nb, fcc Pt and N₂ molecules.", "Our list of phases has no other structure of this formula, so none was compared."], "caution": "Some of these results are doubtful; see the notes after them.", "values": {"formation_energy_eV_per_atom": -1.143, "energy_above_hull_meV_per_atom": 90, "cohesive_energy_eV_per_atom": 6.4, "band_gap_eV": 0.0, "states_at_fermi_level_per_eV_per_atom": 0.57, "unenhanced_sommerfeld_coefficient_mJ_per_K2_per_mol_of_atoms": 1.34, "density_g_per_cm3": 9.39, "volume_Å3_per_atom": 14.06, "magnetic_order": "ferromagnetic", "kind_of_order_is_decided_in_this_method": true, "net_moment_μB_per_formula_unit": 0.89, "formation_energy_with_spin_orbit_eV_per_atom": -1.143, "band_gap_with_spin_orbit_eV": 0.0, "states_at_fermi_level_with_spin_orbit_per_eV_per_atom": 0.58, "dimensions_of_bonding": 3, "is_polar": false, "nearest_neighbours_Å": {"Ti–N": 2.04, "Nb–N": 2.11, "Nb–Pt": 2.89}, "neighbours": {"Ti": "2 N at 2.04 Å (180° apart), 4 Ti at 2.89 Å, 4 Nb at 2.93 Å and 4 Pt at 2.93 Å", "Nb": "2 N at 2.11 Å (180° apart), 4 Pt at 2.89 Å and 8 Ti at 2.93 Å", "Pt": "4 Nb at 2.89 Å and 8 Ti at 2.93 Å [cuboctahedron]", "N": "4 Ti at 2.04 Å and 2 Nb at 2.11 Å [NTi₄Nb₂ octahedron]"}, "lowest_mixture_of_other_formulas": [{"formula": "Ti3PtN", "space_group": "R-3c", "share_of_atoms": 0.444, "formation_energy_eV_per_atom": -1.358, "structure_is_from": "Alexandria"}, {"formula": "Ti6N5", "space_group": "C2/m", "share_of_atoms": 0.244, "formation_energy_eV_per_atom": -1.854, "structure_is_from": "Alexandria"}, {"formula": "Nb3Pt", "space_group": "Pm-3n", "share_of_atoms": 0.178, "formation_energy_eV_per_atom": -0.457, "structure_is_from": "the Materials Project"}, {"formula": "NbPt", "space_group": "P4/mmm", "share_of_atoms": 0.133, "formation_energy_eV_per_atom": -0.71, "structure_is_by_analogy": true}], "energy_above_that_mixture_meV_per_atom": 90}, "structure": {"cell": {"a": 4.085, "c": 4.213}, "sites": [["Ti", "2e", 0, 0.5, 0.5], ["Nb", "1a", 0, 0, 0], ["Pt", "1c", 0.5, 0.5, 0], ["N", "1b", 0, 0, 0.5]], "relaxed_in": "r²SCAN", "before_relaxation": {"source": "a calculated one from the Alexandria database", "space_group": "P4/mmm", "cell": {"a": 4.097, "c": 4.256}, "sites": [["Ti", "2e", 0, 0.5, 0.5], ["Nb", "1a", 0, 0, 0], ["Pt", "1c", 0.5, 0.5, 0], ["N", "1b", 0, 0, 0.5]]}}, "notes_on_the_results": {"notes": ["DFT often gives a metal weak moments that the real one lacks, so this one's may not be real."]}, "run_times": {"relaxation_and_ground_state": ["The learned potential PET-MAD, first guess at the structure, which DFT may not use (5 atoms): 13 s on 4 vCPUs (AMD EPYC).", "r²SCAN single point, 10 runs: from 6 s (5 atoms, 432 k-points, light settings) to 65 s (10 atoms, 576 k-points, spin-polarised) on 4 vCPUs (Intel Xeon), summing to 4.3 min.", "r²SCAN single point (10 atoms, 6×6×6 k-mesh, spin-polarised, light settings): 14 s on 16 vCPUs (Intel Xeon).", "r²SCAN relaxation (5 atoms, 588 k-points, spin-polarised, 5 steps): 18 s on 4 vCPUs (Intel Xeon).", "r²SCAN relaxation, 3 runs (spin-polarised): from 11 s (5 atoms, 1,152 k-points, 4 steps) to 41 s (10 atoms, 294 k-points, 6 steps) on 16 vCPUs (Intel Xeon), summing to 84 s.", "r²SCAN single point with band energies (5 atoms, 1,152 k-points, bands at 283 k-points, spin-polarised): 9 s on 16 vCPUs (Intel Xeon).", "r²SCAN single point with density of states (5 atoms, 250 k-points, 2,000-point k-mesh for the density of states, spin-polarised): 30 s on 4 vCPUs (Intel Xeon).", "r²SCAN+SOC single point with density of states (5 atoms, 250 k-points, 2,000-point k-mesh for the density of states): 26 s on 16 vCPUs (Intel Xeon).", "Together these used 57 vCPU-minutes."]}}